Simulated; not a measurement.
{"material": "amorphous SiO₂/largely crystalline HfO₂ with an oxide layer of 75% Dy and 25% Lu", "family": "dipole layers between amorphous silica and largely crystalline hafnia", "design": {"dopant": "Dy", "codopant": "Lu", "share": 25}, "added_cations_1e14_per_cm2": {"Dy": 5.44, "Lu": 1.81}, "method": "Learned potentials made this structure. NEP89 quenched the two films, and PET-MAD relaxed them, and then, with every mass set to 25 u, melted the middle of the stack at 5000 K, held it at 3200 K for 4.5 ps, cooled it to 1400 K in 9 ps and then to 100 K, and relaxed it. r²SCAN in our DFT code at 500 eV (PAW, Γ point, dipole correction) then relaxed it for up to 12 steps, towards 0.12 eV/Å. Atoms tagged 0 stayed where the potentials put them, and those tagged 2 moved as one body. The undoped stacks' and crystalline oxides' values were calculated beforehand in our DFT code, with the same PAW files. A threshold shift is the vacuum step of a blank, which is the same stack with a layer of HfO₂, less this stack's. The learned potential is poor for open 4f shells, so it melted Y in place of Dy, and only the DFT relaxation tells the two apart. There Dy is trivalent, with its 4f electrons held in the core, so their levels are left out of the gap.", "check_against_measurements": "This method missed its check: for six elements, differences between mean shifts were 0.32 V off, where 0.25 was allowed and predicting no change gives 0.44. That supports a large change's direction, and not its size. The other quantities are unchecked. Measured with Dy alone, in other stacks: about −0.25 V from a 1 nm cap, of which an unknown share reached the interface (Van Elshocht et al., Journal of Vacuum Science and Technology B 27, 209, 2009). No measured shift was compared for Lu.", "limits": "There is no silicon channel, gate metal or fixed charge, and the layer was put at the interface by hand. The potentials have no explicit long-range electrostatics. PET-MAD's energies favour large dipoles more than r²SCAN's do, so it probably exaggerates differences between layers. The slab's free faces can set its gap. The melt's height is fixed by an assumed volume for each oxide, which the added thickness mostly repeats.", "note": "This is one small glass. Its step scatters from glass to glass by 0.6 to 1.2 V, depending on the layer, so only the mean of many is a prediction. A state's shares are as our DFT code divides it among the atoms, and another division would give other shares.", "caution": "Some of these results are doubtful; see the notes after them.", "zero_of_the_shifts": "The blank only adds HfO₂ to HfO₂, which should shift nothing, yet its vacuum step lies 0.26 ± 0.05 V from that of the stack with no layer, for an unknown cause. So the zero of these shifts is unsure by about that much, and those from the blank were mostly more negative than the measured ones.", "threshold_shift_of_all_cells_V": {"mean": -0.38, "standard_error": 0.07, "cells": 128, "mean_from_the_stack_with_no_layer": -0.116}, "r2SCAN": {"vacuum_step_hafnia_less_silica_eV": -1.701, "slab_gap_eV": 4.368, "highest_filled_state_shares": {"Si": 0.0, "O": 0.92, "Hf": 0.02, "Dy": 0.02, "Lu": 0.04}, "lowest_empty_state_shares": {"Si": 0.0, "O": 0.39, "Hf": 0.61, "Dy": 0.0, "Lu": 0.0}, "threshold_shift_V": 0.85, "largest_force_left_eV_per_angstrom": 0.09, "dopants": {"Dy": {"effective_coordination_number": 4.89, "oxygen_bond_angstrom": 2.253, "share_of_its_oxygens_on_Si": 0.45, "share_of_its_oxygens_on_Hf": 0.55}, "Lu": {"effective_coordination_number": 5.37, "oxygen_bond_angstrom": 2.243, "share_of_its_oxygens_on_Si": 0.5, "share_of_its_oxygens_on_Hf": 0.5}}, "Si_O_Si_bridges": 39, "oxygens_on_one_Si": 18, "O_O_bonds": 0}, "structure_from_the_learned_potentials": {"cell_angstrom": [10.5, 10.5, 29.0], "elements": "Si O Si O O O O O O Si O O O O Si Si O Si O Si O O O O Si O Si Si O O Si O O Si Si Si O O O Si O Si O O O Si Si Si Si O O O O O O O O O O O Si Si O O Si O O Si O O O O O O O Hf Hf O O Hf O O O Hf O O Hf O Hf O O Hf O Hf O O Hf Hf O O Hf O O Hf O O O O Hf Hf Hf O O O O O Hf O Hf O O O O O O O O Hf Hf O O O Hf Hf Hf O O O O O O Hf Hf O O Dy O Dy O Lu O Dy Lu O O O Dy O O O Dy O Dy O", "tags": "00010100001101010001111001111001111101100101001000011001000111011110001111212111112121212121211111221211212122221112212222211211122122121222122211111111111111111111", "positions_angstrom": [[9.522, 5.212, 6.339], [1.116, 10.161, 7.55], [8.882, 2.516, 6.333], [4.104, 8.977, 13.402], [2.77, 6.05, 5.507], [7.768, 5.667, 12.016], [8.828, 3.955, 5.556], [6.67, 3.954, 8.905], [2.35, 8.626, 5.625], [1.227, 9.735, 5.96], [2.542, 7.0, 11.678], [10.307, 5.062, 12.361], [7.623, 1.512, 6.066], [4.037, 8.283, 9.949], [9.323, 7.994, 6.279], [3.367, 4.469, 9.116], [2.025, 3.406, 5.245], [4.542, 7.228, 8.79], [2.175, 1.933, 7.295], [2.374, 0.609, 11.356], [8.364, 0.808, 10.549], [0.094, 1.152, 9.089], [2.074, 9.506, 11.44], [5.944, 7.46, 7.971], [6.15, 8.318, 6.591], [3.742, 0.845, 12.218], [7.126, 5.114, 13.385], [10.259, 7.886, 9.366], [2.628, 0.828, 9.729], [8.635, 5.38, 7.707], [1.447, 2.0, 5.838], [6.389, 6.311, 14.272], [1.247, 1.593, 11.981], [4.813, 10.391, 13.031], [9.209, 5.474, 11.233], [9.971, 8.444, 14.61], [1.71, 0.561, 5.117], [4.246, 3.129, 9.355], [2.902, 5.363, 13.612], [3.375, 7.465, 6.075], [9.518, 6.581, 5.497], [7.108, 1.083, 11.527], [7.717, 8.217, 6.171], [4.389, 5.737, 9.375], [3.365, 7.484, 7.701], [2.111, 4.739, 6.221], [2.521, 8.174, 10.586], [8.258, 4.146, 8.682], [6.875, 0.624, 7.232], [3.033, 4.495, 7.516], [9.944, 7.774, 7.785], [7.813, 1.756, 12.83], [9.66, 9.617, 13.565], [5.924, 9.937, 6.684], [8.842, 2.826, 7.93], [9.688, 9.305, 9.838], [4.935, 7.755, 5.62], [0.576, 4.932, 6.719], [10.242, 9.147, 5.591], [1.369, 7.854, 9.511], [9.226, 0.244, 9.285], [5.762, 2.681, 9.318], [5.98, 1.523, 8.224], [9.601, 6.779, 10.356], [3.016, 7.443, 16.82], [8.978, 4.287, 10.131], [2.331, 0.41, 15.95], [1.67, 0.915, 8.448], [10.326, 1.927, 5.961], [8.086, 10.448, 8.077], [2.184, 4.376, 10.187], [3.712, 6.996, 15.428], [3.566, 8.844, 17.479], [6.158, 10.361, 12.064], [1.492, 4.733, 23.878], [10.27, 7.788, 19.79], [8.498, 6.178, 22.348], [0.576, 3.007, 14.327], [5.534, 5.377, 16.551], [8.492, 5.196, 18.641], [1.548, 1.061, 20.261], [1.567, 6.45, 20.253], [6.741, 2.343, 21.872], [3.184, 2.136, 19.554], [1.486, 2.29, 23.816], [4.08, 3.247, 15.394], [3.241, 3.586, 23.455], [5.042, 8.895, 19.745], [6.742, 3.593, 23.459], [6.782, 0.947, 17.765], [4.996, 9.984, 23.875], [5.123, 5.193, 18.543], [10.239, 7.585, 21.857], [3.302, 7.891, 19.757], [8.458, 1.255, 20.18], [8.548, 8.858, 19.313], [8.378, 10.383, 16.919], [6.711, 1.929, 19.521], [6.746, 10.312, 22.062], [8.498, 9.99, 23.873], [6.806, 7.954, 19.813], [3.246, 5.057, 22.063], [5.803, 4.113, 13.384], [7.253, 6.829, 16.078], [10.242, 10.312, 22.051], [10.036, 0.578, 17.994], [3.24, 2.336, 21.867], [1.472, 8.858, 19.357], [4.996, 0.927, 22.353], [10.245, 8.839, 23.441], [1.493, 0.924, 22.34], [10.234, 2.339, 21.861], [10.126, 6.401, 18.419], [4.989, 1.292, 20.232], [8.486, 5.294, 16.644], [8.494, 2.297, 23.824], [4.996, 6.175, 22.351], [6.824, 6.646, 18.25], [3.247, 8.838, 23.445], [6.756, 7.591, 21.866], [3.249, 7.584, 21.862], [3.247, 10.308, 22.054], [4.99, 4.736, 23.883], [9.717, 3.745, 19.142], [6.701, 3.895, 18.978], [1.495, 7.542, 23.81], [3.618, 4.054, 19.181], [10.351, 1.869, 19.507], [2.724, 7.477, 13.562], [8.505, 7.547, 23.823], [6.744, 5.063, 22.069], [8.159, 4.208, 14.251], [8.493, 0.931, 22.346], [1.494, 6.17, 22.344], [4.531, 5.018, 14.775], [4.988, 2.293, 23.828], [8.403, 6.417, 20.299], [5.0, 7.543, 23.821], [8.495, 4.741, 23.88], [10.244, 5.057, 22.059], [8.447, 1.19, 15.44], [6.75, 8.84, 23.451], [10.241, 3.587, 23.451], [1.496, 9.984, 23.866], [3.372, 6.449, 18.105], [1.377, 4.972, 18.5], [8.991, 7.133, 14.856], [1.662, 3.962, 12.211], [1.458, 7.632, 16.737], [1.215, 9.703, 17.261], [7.134, 8.806, 16.451], [9.896, 1.226, 13.517], [10.11, 5.005, 14.976], [3.865, 1.575, 17.826], [0.892, 7.747, 14.148], [5.008, 6.38, 20.192], [2.079, 2.632, 16.082], [9.954, 9.246, 16.075], [1.466, 2.713, 18.387], [6.156, 2.155, 10.791], [6.749, 2.342, 14.625], [5.29, 0.626, 14.437], [4.504, 0.09, 16.536], [1.168, 4.67, 16.404]]}, "structure_after_r2SCAN": {"cell_angstrom": [10.5, 10.5, 29.0], "elements": "Si O Si O O O O O O Si O O O O Si Si O Si O Si O O O O Si O Si Si O O Si O O Si Si Si O O O Si O Si O O O Si Si Si Si O O O O O O O O O O O Si Si O O Si O O Si O O O O O O O Hf Hf O O Hf O O O Hf O O Hf O Hf O O Hf O Hf O O Hf Hf O O Hf O O Hf O O O O Hf Hf Hf O O O O O Hf O Hf O O O O O O O O Hf Hf O O O Hf Hf Hf O O O O O O Hf Hf O O Dy O Dy O Lu O Dy Lu O O O Dy O O O Dy O Dy O", "tags": "00010100001101010001111001111001111101100101001000011001000111011110001111212111112121212121211111221211212122221112212222211211122122121222122211111111111111111111", "positions_angstrom": [[9.522, 5.212, 6.339], [1.116, 10.161, 7.55], [8.882, 2.516, 6.333], [4.276, 9.054, 13.328], [2.77, 6.05, 5.507], [7.938, 5.752, 11.91], [8.828, 3.955, 5.556], [6.67, 3.954, 8.905], [2.35, 8.626, 5.625], [1.227, 9.735, 5.96], [2.631, 7.032, 11.599], [10.461, 5.09, 12.289], [7.623, 1.512, 6.066], [4.096, 8.337, 9.913], [9.323, 7.994, 6.279], [3.378, 4.478, 9.1], [2.025, 3.406, 5.245], [4.542, 7.228, 8.79], [2.175, 1.933, 7.295], [2.491, 0.646, 11.321], [8.438, 0.907, 10.499], [0.12, 1.173, 9.081], [2.184, 9.545, 11.471], [5.944, 7.46, 7.971], [6.15, 8.318, 6.591], [3.88, 0.899, 12.136], [7.327, 5.19, 13.277], [10.322, 7.947, 9.336], [2.679, 0.799, 9.686], [8.635, 5.38, 7.707], [1.447, 2.0, 5.838], [6.601, 6.414, 14.121], [1.401, 1.676, 11.927], [4.971, 10.462, 12.937], [9.366, 5.486, 11.149], [10.17, 8.611, 14.424], [1.71, 0.561, 5.117], [4.246, 3.136, 9.365], [3.11, 5.438, 13.518], [3.375, 7.465, 6.075], [9.518, 6.581, 5.497], [7.194, 1.147, 11.48], [7.717, 8.217, 6.171], [4.393, 5.745, 9.384], [3.365, 7.484, 7.701], [2.111, 4.739, 6.221], [2.584, 8.243, 10.551], [8.258, 4.146, 8.682], [6.875, 0.624, 7.232], [3.033, 4.495, 7.516], [9.944, 7.774, 7.785], [7.899, 1.837, 12.77], [9.923, 9.801, 13.391], [5.924, 9.937, 6.684], [8.842, 2.826, 7.93], [9.69, 9.331, 9.828], [4.935, 7.755, 5.62], [0.576, 4.932, 6.719], [10.242, 9.147, 5.591], [1.43, 7.997, 9.469], [9.247, 0.267, 9.253], [5.764, 2.684, 9.315], [5.98, 1.523, 8.224], [9.759, 6.786, 10.297], [3.325, 7.614, 16.63], [9.049, 4.283, 10.096], [2.656, 0.581, 15.763], [1.67, 0.915, 8.448], [10.326, 1.927, 5.961], [8.086, 10.448, 8.077], [2.172, 4.408, 10.134], [4.001, 7.114, 15.257], [3.892, 9.003, 17.288], [6.3, 10.372, 11.97], [1.858, 5.049, 23.656], [10.621, 8.045, 19.556], [8.863, 6.494, 22.126], [0.795, 3.144, 14.222], [5.816, 5.544, 16.396], [8.839, 5.454, 18.439], [1.885, 1.336, 20.048], [1.917, 6.744, 20.032], [7.106, 2.659, 21.65], [3.532, 2.378, 19.346], [1.852, 2.606, 23.593], [4.375, 3.375, 15.295], [3.607, 3.902, 23.232], [5.397, 9.167, 19.488], [7.108, 3.908, 23.236], [7.094, 1.182, 17.591], [5.361, 10.3, 23.652], [5.465, 5.419, 18.373], [10.605, 7.901, 21.635], [3.645, 8.156, 19.519], [8.82, 1.526, 19.966], [8.879, 9.125, 18.978], [8.659, 10.532, 16.811], [7.072, 2.201, 19.324], [7.111, 10.628, 21.839], [8.864, 10.306, 23.65], [7.139, 8.219, 19.568], [3.611, 5.372, 21.84], [6.019, 4.188, 13.271], [7.484, 7.03, 15.888], [10.608, 10.628, 21.828], [10.39, 0.82, 17.76], [3.606, 2.651, 21.644], [1.805, 9.13, 19.122], [5.361, 1.243, 22.13], [10.611, 9.155, 23.218], [1.859, 1.24, 22.117], [10.6, 2.655, 21.638], [10.478, 6.647, 18.208], [5.353, 1.583, 20.027], [8.791, 5.54, 16.457], [8.859, 2.613, 23.602], [5.361, 6.491, 22.129], [7.151, 6.862, 18.051], [3.613, 9.154, 23.222], [7.121, 7.907, 21.644], [3.615, 7.9, 21.64], [3.613, 10.624, 21.832], [5.355, 5.052, 23.66], [10.077, 4.008, 18.918], [7.066, 4.151, 18.783], [1.861, 7.858, 23.588], [3.972, 4.282, 18.991], [10.704, 2.124, 19.266], [2.89, 7.559, 13.452], [8.871, 7.863, 23.6], [7.11, 5.379, 21.846], [8.372, 4.307, 14.154], [8.859, 1.247, 22.124], [1.86, 6.486, 22.122], [4.774, 5.145, 14.636], [5.354, 2.609, 23.606], [8.768, 6.725, 20.075], [5.366, 7.859, 23.598], [8.86, 5.057, 23.657], [10.61, 5.373, 21.836], [8.69, 1.322, 15.309], [7.116, 9.156, 23.228], [10.607, 3.903, 23.228], [1.862, 10.3, 23.643], [3.682, 6.642, 17.92], [1.707, 5.217, 18.27], [9.14, 7.344, 14.638], [1.842, 4.017, 12.182], [1.774, 7.831, 16.526], [1.502, 9.904, 17.022], [7.351, 9.011, 16.303], [10.025, 1.417, 13.38], [10.347, 5.186, 14.796], [4.156, 1.743, 17.646], [1.042, 7.804, 14.0], [5.362, 6.671, 19.981], [2.347, 2.796, 15.912], [10.202, 9.389, 15.904], [1.813, 2.971, 18.172], [6.186, 2.189, 10.785], [6.93, 2.467, 14.585], [5.49, 0.749, 14.294], [4.816, 0.243, 16.384], [1.472, 4.888, 16.184]]}, "notes_on_the_results": {"known_limit": "Where our DFT code holds a lanthanide's 4f shell in the core, it uses pslibrary's PAW files with an added f projector. That projector was set by agreement with VASP, so a repeat in VASP isn't wholly independent. "}, "run_times": ["melt and quench of 2 cells with the learned potential PET-MAD, 64 runs (164 atoms): 1,991 to 6,834 s each on 4 vCPUs (AMD EPYC, Intel Xeon).", "r²SCAN relaxation in our DFT code, 128 runs (164 atoms): 151 to 884 s each on 16 vCPUs (AMD EPYC, Intel Xeon).", "HSE06 single point in our DFT code, 4 runs (164 atoms): 485 to 964 s each on 16 vCPUs (AMD EPYC, Intel Xeon)."]}